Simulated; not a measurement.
{"formula": "AgAu4", "space_group": "C2/m", "property": "plasma frequency and Fermi velocity", "method": {"name": "r²SCAN", "program": "The DFT code and BoltzTraP2 26.3.1", "known_error": "In our tests on 28 metals, its plasma frequencies missed the measured ones by 13% in the median and were mostly too high, most of all in the magnets Fe and FeSn, at 1.7 and 2.6 times the measured."}, "notes": ["BoltzTraP2 interpolated the bands from 14080 irreducible k-points. The sums over the Fermi surface are at 300 K, without spin–orbit coupling. The plasma frequency is Drude's, unscreened. All electrons are taken to have one mean free path λ, which isn't calculated. Correlations that make electrons heavier are left out.", "The remaining notes are on the crystal's structure and ground state.", "Another structure of this formula, one from Alexandria in space group I4/m, lies 5 meV per atom below the crystal."], "values": {"plasma_frequency_eV": 8.19, "rms_fermi_velocity_1e5_m_per_s": 13.0, "resistivity_times_mean_free_path_1e-16_ohm_m2": 9.74, "lowest_plasma_frequency_eV": 7.84, "highest_plasma_frequency_eV": 8.45, "resistivity_times_mean_free_path_along_best_axis_1e-16_ohm_m2": 8.98, "resistivity_times_mean_free_path_along_worst_axis_1e-16_ohm_m2": 10.7}, "structure": {"cell": {"a": 9.65, "b": 2.909, "c": 7.115, "beta": 118.94}, "sites": [["Ag", "2a", 0, 0, 0], ["Au", "4i", 0.1995, 0, 0.8019], ["Au", "4i", 0.3989, 0, 0.5994]], "relaxed_in": "r²SCAN", "starting_structure": "a calculated one from the Alexandria database"}, "ground_state": {"method": "r²SCAN", "program": "dft", "energy_above_hull_meV_per_atom": 9, "magnetic_order": "none"}, "notes_on_the_results": {"notes": ["The plasma frequency is 8.45 eV along b, 8.26 at 4° from a and 7.84 at 4° from the normal to the ab plane, with a root mean square of 8.19. On their own k-mesh, these sums have 0.27 states per eV and atom at the Fermi level.", "The resistivity times λ is 8.98 × 10⁻¹⁶ Ω m² along b, 9.68 at 2° from a and 10.7 at 2° from the normal to the ab plane, with a harmonic mean of 9.74."]}, "run_times": {"this_property": ["r²SCAN single point with band energies, 5 runs (5 atoms, 525 k-points): from 28 s (bands at 242 k-points) to 57 s (bands at 320 k-points) on 4 vCPUs (Intel Xeon), summing to 3.5 min.", "r²SCAN single point with band energies, 18 runs (5 atoms, 525 k-points): from 9 s (bands at 1,280 k-points) to 30 s (bands at 1,228 k-points) on 16 vCPUs, summing to 5.7 min.", "BoltzTraP2, band interpolation and Boltzmann transport, 3 runs (5 atoms, 5 bands): from 10 s (242 irreducible k-points) to 15 s (1,667 irreducible k-points) on 4 vCPUs (AMD EPYC), summing to 35 s.", "BoltzTraP2, band interpolation and Boltzmann transport, 2 runs (5 atoms, 5 bands): 82 s (4,912 irreducible k-points) and 12 min (14,080 irreducible k-points) on 32 vCPUs.", "Together these used 8.7 vCPU-hours."]}}